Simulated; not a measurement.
{"material": "NiAl(110) on TaN(11−20) (ε-TaN structure)", "family": "metal films on conducting carbides and nitrides", "design": {"metal": "NiAl(110)", "substrate": "epsilon-TaN(11-20)"}, "interface": "NiAl(110) on TaN(11−20) (ε-TaN structure)", "metal_structure": "caesium chloride", "model": "A clean film on a clean face, at 0 K. It is strained to a common cell with at least six of its atoms to a layer, and never to a smaller one or a multiple of that, even where the two lattices match, so it usually meets the face at many different sites. The work of adhesion is the work to part them, or twice the metal's surface energy if that is less. The contact angle follows from it by the Young–Dupré equation.", "method": "r²SCAN+rVV10 with PAW at 450 eV, in the DFT code. The learned potential PET-MAD searched for the face's reconstruction and the film's placing, and DFT relaxed the lowest that it found, with the ceramic's lower half held and the film's outer layers rigid. There is no dipole correction. Each material's crystal and surface energy, and an insulator's band edges, were calculated once beforehand, and aren't among this design's timed runs.", "check_against_measurements": {"summary": "The work of adhesion was compared with published wetting, mostly read at second hand (Samsonov 1980, Xiao 1996, Nicholas 1998, Frage 2002, and others). Nearly all is of liquid drops, whose works were divided by 0.78, the median ratio of the liquids' measured tensions to the calculated surface energies. Only six pairs on these crystals were scored, too few for a verdict. Changes between Ag, Cu, Co and Ni on TiN were 0.89 J/m² off, against 1.68 for predicting none. The one change of substrate was 2.7 J/m² off, against a single doubtful angle for Co on ZrN, so the least change is supported only for a change of metal. On TiN and TiC, Ag, Cu, Co and Sn came out 0.5 to 1.2 J/m² too high. Pairs that reacted in the laboratory or were disputed were left out, though some are allowed here, such as Co on TiC. The angle was not scored, and the height is unchecked. Those six are all on the rock salt structure. Two that were found later, Cu on Mo₂C and Ag on Ti₂SnC, were missed by 0.1 and 0.2 J/m². The second was calculated to wet fully, so its value is just twice silver's surface energy. The other structures are unchecked, as are films of Sb, Bi and compounds.", "properties": {"work of adhesion": {"bar": "missed, with an error in a change of 1.30 J/m² where at most 0.45 was allowed, on 4 independent changes where 8 were needed", "least_change_taken_as_resolved": "1.5 J/m²"}}}, "warnings": ["The film is perfectly ordered, and none of its elements is let gather at a face. Its contact angle is only formal."], "work_of_adhesion_J_per_m2": 1.98, "work_to_part_J_per_m2": 1.98, "work_to_part_before_sides_relax_J_per_m2": 2.52, "work_to_part_by_PET_MAD_J_per_m2": 1.49, "contact_angle_degrees": 90, "metal_surface_energy_J_per_m2": 2.0, "ceramic_surface_energy_mean_of_both_faces_J_per_m2": 2.79, "first_layer_above_highest_ceramic_atom_angstrom": 1.74, "first_layer_to_nearest_ceramic_atom": {"Al–Ta": {"least_angstrom": 2.84, "mean_angstrom": 2.88}, "Al–N": {"least_angstrom": 2.01, "mean_angstrom": 2.12}, "Ni–Ta": {"least_angstrom": 2.78, "mean_angstrom": 2.8}, "Ni–N": {"least_angstrom": 2.04, "mean_angstrom": 2.11}}, "in_the_top_angstrom_of_a_cell_of_the_bare_face": "3 N and 3 Ta", "area_angstrom2": 104.4, "film_principal_strains": [0.0364, -0.0304], "angle_as_laid_between_film_shortest_in_plane_bond_and_face_shortest_repeat_degrees": 11.7, "k_mesh": [3, 3, 1], "crystals": ["TaN is indexed in P-62m, with a = 5.189 Å, c = 2.904 Å, as DFT relaxed it. It started from the Crystallography Open Database's entry 2106407, which PET-MAD relaxed first.", "NiAl is indexed in Pm-3m, with a = 2.857 Å, as DFT relaxed it. It started from the Crystallography Open Database's entry 9008802, which PET-MAD relaxed first."], "structure_relaxed_by_PET_MAD": {"cell_angstrom": [[-8.988, 2.904, 0.0], [0.0, -11.617, 0.0], [0.0, 0.0, 28.036]], "elements": ["Ta", "Ta", "Ta", "Ta", "Ta", "Ta", "Ta", "Ta", "Ta", "Ta", "Ta", "Ta", "N", "N", "N", "N", "N", "N", "N", "N", "N", "N", "N", "N", "Ta", "Ta", "Ta", "Ta", "Ta", "Ta", "Ta", "Ta", "Ta", "Ta", "Ta", "Ta", "N", "N", "N", "N", "N", "N", "N", "N", "N", "N", "N", "N", "Ta", "Ta", "Ta", "Ta", "Ta", "Ta", "Ta", "Ta", "Ta", "Ta", "Ta", "Ta", "N", "N", "N", "N", "N", "N", "N", "N", "N", "N", "N", "N", "Ta", "Ta", "Ta", "Ta", "Ta", "Ta", "Ta", "Ta", "Ta", "Ta", "Ta", "Ta", "N", "N", "N", "N", "N", "N", "N", "N", "N", "N", "N", "N", "Al", "Al", "Al", "Al", "Al", "Al", "Al", "Al", "Al", "Ni", "Ni", "Ni", "Ni", "Ni", "Ni", "Ni", "Ni", "Ni", "Al", "Al", "Al", "Al", "Al", "Al", "Al", "Al", "Al", "Ni", "Ni", "Ni", "Ni", "Ni", "Ni", "Ni", "Ni", "Ni", "Al", "Al", "Al", "Al", "Al", "Al", "Al", "Al", "Al", "Ni", "Ni", "Ni", "Ni", "Ni", "Ni", "Ni", "Ni", "Ni", "Al", "Al", "Al", "Al", "Al", "Al", "Al", "Al", "Al", "Ni", "Ni", "Ni", "Ni", "Ni", "Ni", "Ni", "Ni", "Ni"], "positions_angstrom": [[-2.825, -7.261, 6.363], [-2.825, -4.356, 6.363], [-2.825, -1.452, 6.363], [-2.825, -10.165, 6.363], [-0.002, -8.712, 6.491], [-0.002, -5.808, 6.491], [-0.002, -2.904, 6.491], [-0.002, 0.0, 6.491], [-6.167, -7.261, 6.363], [-6.167, -4.357, 6.363], [-6.167, -1.453, 6.363], [-6.167, 1.452, 6.363], [-4.496, -8.713, 6.464], [-4.496, -5.809, 6.464], [-4.496, -2.904, 6.464], [-4.496, -0.0, 6.464], [-7.264, -8.713, 5.5], [-7.264, -5.809, 5.5], [-7.264, -2.905, 5.5], [-7.264, -0.0, 5.5], [-1.728, -8.713, 5.5], [-1.728, -5.808, 5.5], [-1.728, -2.904, 5.5], [-1.728, 0.0, 5.5], [-7.449, -7.261, 8.846], [-7.449, -4.357, 8.846], [-7.449, -1.452, 8.846], [-7.449, 1.452, 8.846], [-4.494, -8.713, 8.682], [-4.494, -5.809, 8.682], [-4.494, -2.904, 8.682], [-4.494, -0.0, 8.682], [-1.54, -7.261, 8.845], [-1.54, -4.357, 8.845], [-1.54, -1.453, 8.845], [-1.54, -10.165, 8.845], [-0.0, -8.713, 9.249], [-0.0, -5.809, 9.249], [-0.0, -2.905, 9.249], [-0.0, -0.0, 9.249], [-2.729, -8.713, 9.819], [-2.729, -5.808, 9.819], [-2.729, -2.904, 9.819], [-2.729, -0.0, 9.819], [-6.259, -8.713, 9.819], [-6.259, -5.808, 9.819], [-6.259, -2.904, 9.819], [-6.259, 0.0, 9.819], [-2.996, -7.259, 11.406], [-2.991, -4.358, 11.401], [-2.996, -1.451, 11.401], [-2.999, -10.163, 11.398], [-0.011, -8.712, 11.332], [-0.015, -5.809, 11.333], [-0.003, -2.903, 11.332], [-0.007, 0.001, 11.331], [-6.001, -7.26, 11.398], [-6.003, -4.356, 11.401], [-6.008, -1.448, 11.4], [-6.005, 1.453, 11.405], [-4.5, -8.714, 12.241], [-4.498, -5.809, 12.24], [-4.499, -2.905, 12.236], [-4.501, -0.0, 12.238], [-7.27, -8.709, 12.369], [-7.278, -5.812, 12.365], [-7.274, -2.902, 12.361], [-7.272, 0.001, 12.377], [-1.733, -8.715, 12.371], [-1.731, -5.81, 12.38], [-1.728, -2.907, 12.366], [-1.724, 0.003, 12.369], [-7.495, -7.268, 13.915], [-7.461, -4.344, 13.912], [-7.489, -1.468, 13.929], [-7.464, 1.474, 13.936], [-4.494, -7.239, 13.965], [-4.52, -4.369, 13.949], [-4.486, -1.437, 13.95], [-4.51, 1.433, 13.962], [-1.54, -7.279, 13.935], [-1.515, -4.338, 13.933], [-1.545, -1.461, 13.914], [-1.512, -10.154, 13.918], [0.05, -8.68, 14.682], [-0.015, -5.807, 14.68], [-0.001, -2.906, 14.683], [-0.064, -0.029, 14.686], [-3.053, -8.712, 14.76], [-3.004, -5.811, 14.756], [-3.08, -2.937, 14.742], [-2.954, 0.03, 14.745], [-5.951, -8.712, 14.762], [-6.049, -5.835, 14.745], [-5.923, -2.869, 14.738], [-6.0, 0.004, 14.75], [-11.557, 3.809, 16.517], [-12.408, -0.929, 16.519], [-9.402, 1.978, 16.487], [-10.504, -2.91, 16.447], [-7.49, -0.012, 16.446], [-13.491, -5.817, 16.443], [-8.589, -4.909, 16.489], [-14.571, 0.902, 16.522], [-15.424, -3.836, 16.511], [-14.051, 3.334, 16.518], [-14.995, -1.466, 16.328], [-11.982, 1.434, 16.329], [-12.929, -3.358, 16.523], [-9.907, -0.458, 16.494], [-6.931, 2.437, 16.517], [-11.059, -5.366, 16.514], [-8.085, -2.468, 16.492], [-8.993, -7.278, 16.336], [-13.0, 2.369, 18.476], [-14.0, -2.418, 18.48], [-10.991, 0.482, 18.47], [-12.004, -4.382, 18.512], [-9.007, -1.476, 18.505], [-14.996, 4.333, 18.512], [-10.011, -6.343, 18.472], [-7.023, -3.436, 18.466], [-8.001, -8.227, 18.476], [-12.541, -6.825, 18.44], [-13.5, -0.029, 18.476], [-10.497, 2.87, 18.473], [-11.475, -1.944, 18.46], [-8.472, 0.964, 18.447], [-14.462, -4.84, 18.442], [-9.545, -3.918, 18.443], [-15.53, 1.893, 18.455], [-7.516, -5.832, 18.472], [-11.506, 3.843, 20.516], [-12.505, -0.997, 20.516], [-9.509, 1.907, 20.516], [-10.508, -2.934, 20.516], [-7.512, -0.029, 20.516], [-13.504, -5.838, 20.516], [-8.51, -4.87, 20.516], [-14.502, 0.939, 20.516], [-15.501, -3.902, 20.516], [-14.003, 3.359, 20.516], [-15.002, -1.482, 20.516], [-12.006, 1.423, 20.516], [-13.004, -3.418, 20.516], [-10.008, -0.513, 20.516], [-7.013, 2.391, 20.516], [-11.007, -5.354, 20.516], [-8.011, -2.45, 20.516], [-9.01, -7.29, 20.516], [-13.004, 2.391, 22.536], [-14.003, -2.45, 22.536], [-11.007, 0.455, 22.536], [-12.006, -4.386, 22.536], [-9.01, -1.482, 22.536], [-15.002, 4.327, 22.536], [-10.008, -6.322, 22.536], [-7.013, -3.418, 22.536], [-8.011, -8.258, 22.536], [-12.505, -6.806, 22.536], [-13.504, -0.029, 22.536], [-10.508, 2.875, 22.536], [-11.506, -1.966, 22.536], [-8.51, 0.939, 22.536], [-14.502, -4.87, 22.536], [-9.509, -3.902, 22.536], [-15.501, 1.907, 22.536], [-7.512, -5.838, 22.536]]}, "structure_relaxed_by_DFT": {"cell_angstrom": [[-8.988, 2.904, 0.0], [0.0, -11.617, 0.0], [0.0, 0.0, 28.036]], "elements": ["Ta", "Ta", "Ta", "Ta", "Ta", "Ta", "Ta", "Ta", "Ta", "Ta", "Ta", "Ta", "N", "N", "N", "N", "N", "N", "N", "N", "N", "N", "N", "N", "Ta", "Ta", "Ta", "Ta", "Ta", "Ta", "Ta", "Ta", "Ta", "Ta", "Ta", "Ta", "N", "N", "N", "N", "N", "N", "N", "N", "N", "N", "N", "N", "Ta", "Ta", "Ta", "Ta", "Ta", "Ta", "Ta", "Ta", "Ta", "Ta", "Ta", "Ta", "N", "N", "N", "N", "N", "N", "N", "N", "N", "N", "N", "N", "Ta", "Ta", "Ta", "Ta", "Ta", "Ta", "Ta", "Ta", "Ta", "Ta", "Ta", "Ta", "N", "N", "N", "N", "N", "N", "N", "N", "N", "N", "N", "N", "Al", "Al", "Al", "Al", "Al", "Al", "Al", "Al", "Al", "Ni", "Ni", "Ni", "Ni", "Ni", "Ni", "Ni", "Ni", "Ni", "Al", "Al", "Al", "Al", "Al", "Al", "Al", "Al", "Al", "Ni", "Ni", "Ni", "Ni", "Ni", "Ni", "Ni", "Ni", "Ni", "Al", "Al", "Al", "Al", "Al", "Al", "Al", "Al", "Al", "Ni", "Ni", "Ni", "Ni", "Ni", "Ni", "Ni", "Ni", "Ni", "Al", "Al", "Al", "Al", "Al", "Al", "Al", "Al", "Al", "Ni", "Ni", "Ni", "Ni", "Ni", "Ni", "Ni", "Ni", "Ni"], "positions_angstrom": [[-2.825, -7.261, 6.363], [-2.825, -4.356, 6.363], [-2.825, -1.452, 6.363], [-2.825, -10.165, 6.363], [-0.002, -8.712, 6.491], [-0.002, -5.808, 6.491], [-0.002, -2.904, 6.491], [-0.002, 0.0, 6.491], [-6.167, -7.261, 6.363], [-6.167, -4.357, 6.363], [-6.167, -1.453, 6.363], [-6.167, 1.452, 6.363], [-4.496, -8.713, 6.464], [-4.496, -5.809, 6.464], [-4.496, -2.904, 6.464], [-4.496, -0.0, 6.464], [-7.264, -8.713, 5.5], [-7.264, -5.809, 5.5], [-7.264, -2.905, 5.5], [-7.264, -0.0, 5.5], [-1.728, -8.713, 5.5], [-1.728, -5.808, 5.5], [-1.728, -2.904, 5.5], [-1.728, 0.0, 5.5], [-7.449, -7.261, 8.846], [-7.449, -4.357, 8.846], [-7.449, -1.452, 8.846], [-7.449, 1.452, 8.846], [-4.494, -8.713, 8.682], [-4.494, -5.809, 8.682], [-4.494, -2.904, 8.682], [-4.494, -0.0, 8.682], [-1.54, -7.261, 8.845], [-1.54, -4.357, 8.845], [-1.54, -1.453, 8.845], [-1.54, -10.165, 8.845], [-0.0, -8.713, 9.249], [-0.0, -5.809, 9.249], [-0.0, -2.905, 9.249], [-0.0, -0.0, 9.249], [-2.729, -8.713, 9.819], [-2.729, -5.808, 9.819], [-2.729, -2.904, 9.819], [-2.729, 0.0, 9.819], [-6.259, -8.713, 9.819], [-6.259, -5.808, 9.819], [-6.259, -2.904, 9.819], [-6.259, 0.0, 9.819], [-3.0, -7.26, 11.403], [-2.997, -4.357, 11.396], [-3.001, -1.451, 11.396], [-3.001, -10.164, 11.396], [-0.002, -8.712, 11.322], [-0.005, -5.808, 11.325], [0.002, -2.904, 11.326], [-0.001, -0.0, 11.322], [-5.988, -7.26, 11.397], [-5.987, -4.356, 11.395], [-5.992, -1.45, 11.395], [-5.99, 1.453, 11.404], [-4.496, -8.712, 12.216], [-4.497, -5.807, 12.226], [-4.494, -2.903, 12.221], [-4.493, -0.0, 12.223], [-7.255, -8.709, 12.357], [-7.255, -5.809, 12.352], [-7.247, -2.904, 12.348], [-7.249, 0.002, 12.353], [-1.736, -8.716, 12.355], [-1.742, -5.808, 12.355], [-1.742, -2.903, 12.352], [-1.735, 0.003, 12.353], [-7.475, -7.267, 13.912], [-7.452, -4.342, 13.905], [-7.473, -1.462, 13.914], [-7.464, 1.466, 13.925], [-4.49, -7.249, 13.956], [-4.502, -4.369, 13.939], [-4.491, -1.435, 13.939], [-4.503, 1.442, 13.952], [-1.528, -7.272, 13.921], [-1.519, -4.345, 13.92], [-1.54, -1.462, 13.907], [-1.519, -10.154, 13.913], [0.06, -8.664, 14.614], [0.008, -5.799, 14.582], [-0.011, -2.914, 14.593], [-0.065, -0.037, 14.627], [-3.014, -8.705, 14.697], [-2.998, -5.82, 14.712], [-3.074, -2.939, 14.703], [-2.938, 0.044, 14.702], [-5.98, -8.721, 14.705], [-6.055, -5.845, 14.709], [-5.918, -2.862, 14.694], [-5.995, 0.011, 14.704], [-11.577, 3.794, 16.497], [-12.382, -0.92, 16.501], [-9.371, 1.978, 16.469], [-10.528, -2.915, 16.467], [-7.469, -0.024, 16.465], [-13.491, -5.825, 16.464], [-8.621, -4.93, 16.463], [-14.598, 0.878, 16.499], [-15.4, -3.837, 16.497], [-14.054, 3.314, 16.478], [-15.003, -1.48, 16.323], [-11.949, 1.424, 16.322], [-12.926, -3.352, 16.49], [-9.875, -0.449, 16.443], [-6.917, 2.434, 16.478], [-11.076, -5.378, 16.466], [-8.121, -2.495, 16.429], [-8.984, -7.294, 16.325], [-12.986, 2.377, 18.45], [-14.006, -2.43, 18.457], [-10.984, 0.465, 18.444], [-12.002, -4.385, 18.484], [-9.0, -1.479, 18.469], [-14.985, 4.332, 18.484], [-10.003, -6.335, 18.443], [-7.02, -3.422, 18.436], [-7.999, -8.24, 18.451], [-12.497, -6.806, 18.435], [-13.499, -0.028, 18.442], [-10.491, 2.868, 18.437], [-11.513, -1.968, 18.454], [-8.492, 0.941, 18.431], [-14.494, -4.863, 18.437], [-9.51, -3.899, 18.427], [-15.478, 1.916, 18.451], [-7.516, -5.828, 18.435], [-11.5, 3.845, 20.486], [-12.499, -0.996, 20.486], [-9.503, 1.908, 20.486], [-10.502, -2.932, 20.486], [-7.506, -0.028, 20.486], [-13.498, -5.836, 20.486], [-8.504, -4.868, 20.486], [-14.496, 0.94, 20.486], [-15.495, -3.9, 20.486], [-13.997, 3.361, 20.486], [-14.996, -1.48, 20.486], [-12.0, 1.424, 20.486], [-12.998, -3.416, 20.486], [-10.002, -0.512, 20.486], [-7.006, 2.392, 20.486], [-11.001, -5.352, 20.486], [-8.005, -2.448, 20.486], [-9.004, -7.288, 20.486], [-12.998, 2.392, 22.506], [-13.997, -2.448, 22.506], [-11.001, 0.456, 22.506], [-12.0, -4.384, 22.506], [-9.004, -1.48, 22.506], [-14.996, 4.329, 22.506], [-10.002, -6.32, 22.506], [-7.006, -3.416, 22.506], [-8.005, -8.256, 22.506], [-12.499, -6.804, 22.506], [-13.498, -0.028, 22.506], [-10.502, 2.877, 22.506], [-11.5, -1.964, 22.506], [-8.504, 0.94, 22.506], [-14.496, -4.868, 22.506], [-9.503, -3.9, 22.506], [-15.495, 1.908, 22.506], [-7.506, -5.836, 22.506]]}, "run_times": ["search of a film's placings with PET-MAD (168 atoms): 83 s on 16 vCPUs (AMD EPYC).", "r²SCAN+rVV10 relaxation of a slab, 5 runs (72 to 168 atoms): 122 to 758 s each on 16 vCPUs (AMD EPYC, Intel Xeon)."]}